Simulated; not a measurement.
{"formula": "GaCrVO6", "space_group": "P4_2nm", "property": "relaxed structure and formation energy", "method": {"name": "r²SCAN+U (U = 1 eV on Cr and 1 eV on V)", "program": "dft", "known_error": "On oxides and halides with a U in our tests, it missed measured formation enthalpies by 0.03 eV per atom and volumes by 1% on average. Its competing phases and elements may have used any of our builds. Put on one zero, their energies agreed within 0.13 meV per atom in nine of ten, but about one magnetic run in fifty ended in another state."}, "notes": ["A learned potential took the relaxation's first steps, and DFT finished it. No distortion of lower symmetry was looked for, except any that an order of spins or orbitals brings, so the crystal may be unstable against one.", "The hull is built from a list of measured and predicted phases of these elements, in the same method. Most of those were relaxed by a learned potential and then loosely by DFT, which in a few left the potential's cell as it was.", "The energies of the metals with a U, and of O₂, F₂ and Cl₂, each have a shift that is fitted to measured formation enthalpies.", "A label such as O1 counts that element's sites, in the structure's order.", "Our list of phases has no other structure of this formula, so none was compared.", "r²SCAN+U can choose the wrong magnetic order, or give one to a crystal that really has none."], "caution": "Some of these results are doubtful; see the notes after them.", "structure": {"cell": {"a": 4.461, "c": 8.743}, "sites": [["Ga", "2a", 0, 0, 0], ["Cr", "2a", 0, 0, 0.3316], ["V", "2a", 0, 0, 0.6591], ["O", "4c", 0.1924, 0.1924, 0.5081], ["O", "4c", 0.2026, 0.2026, 0.8301], ["O", "4c", 0.2035, 0.2035, 0.1728]], "relaxed_in": "r²SCAN+U (U = 1 eV on Cr and 1 eV on V)", "before_relaxation": {"source": "a calculated one from the Alexandria database", "space_group": "P4_2nm", "cell": {"a": 4.538, "c": 8.868}, "sites": [["Ga", "2a", 0, 0, 0], ["Cr", "2a", 0, 0, 0.3315], ["V", "2a", 0, 0, 0.6615], ["O", "4c", 0.1916, 0.1916, 0.5063], ["O", "4c", 0.2004, 0.2004, 0.8281], ["O", "4c", 0.2024, 0.2024, 0.1708]]}}, "values": {"formation_energy_eV_per_atom": -2.11, "energy_above_hull_meV_per_atom": 89, "band_gap_eV": 0.32, "gap_is_direct": false, "least_direct_gap_eV": 0.33, "density_g_per_cm3": 5.13, "volume_Å3_per_atom": 9.66, "magnetic_order": "ferromagnetic", "kind_of_order_is_decided_in_this_method": true, "net_moment_μB_per_formula_unit": 2.0, "dimensions_of_bonding": 3, "is_polar": true, "nearest_neighbours_Å": {"V–O": 1.79, "Cr–O": 1.88, "Ga–O": 1.94}, "neighbours": {"Ga": "6 O (2 at 1.94, 2 at 1.96 and 2 at 1.98 Å) [GaO₆ octahedron, angles 81 to 99°]", "Cr": "6 O (2 at 1.88, 2 at 1.89 and 2 at 1.96 Å) [CrO₆ octahedron, angles 76 to 99°]", "V": "6 O (2 at 1.79, 2 at 1.87 and 2 at 1.97 Å) [VO₆ octahedron, angles 81 to 97°]", "O1": "1 V at 1.79 Å, 1 Ga at 1.94 Å and 1 Cr at 1.96 Å", "O2": "1 Cr at 1.88 Å, 1 Ga at 1.96 Å and 1 V at 1.97 Å", "O3": "1 V at 1.87 Å, 1 Cr at 1.89 Å and 1 Ga at 1.98 Å"}, "shortest_distances_of_other_pairs_Å": {"Cr–V": 2.86, "Ga–Cr": 2.9, "Ga–V": 2.98}, "lowest_mixture_of_other_formulas": [{"formula": "GaVO4", "space_group": "Cmcm", "share_of_atoms": 0.667, "formation_energy_eV_per_atom": -2.26, "structure_is_by_analogy": true}, {"formula": "CrO2", "space_group": "P4_2/mnm", "share_of_atoms": 0.333, "formation_energy_eV_per_atom": -2.077, "structure_is_from": "the Materials Project"}], "energy_above_that_mixture_meV_per_atom": 89}, "notes_on_the_results": {"notes": ["Through its 6 O, Ga shares edges with 1 Cr and 1 V, and corners with 4 Cr and 4 V. Through its 6 O, Cr shares edges with 1 Ga and 1 V, and corners with 4 Ga and 4 V. Through its 6 O, V shares edges with 1 Ga and 1 Cr, and corners with 4 Ga and 4 Cr.", "The formation energy is relative to α-Ga, Cr's fitted energy, V's fitted energy and O₂'s fitted energy.", "Occupations of the d shells' natural orbitals, out of 1 for each spin, with U = 1 eV on Cr and 1 eV on V: Cr, majority 0.97, 0.96, 0.44, 0.39, 0.37 and minority 0.32, 0.31, 0.19, 0.14, 0.10; V, majority 0.39, 0.38, 0.34, 0.30, 0.20 and minority 0.38, 0.36, 0.27, 0.26, 0.19.", "The electrons with a U may settle in several states, and this is the lowest that a search found in this cell.", "The band gap is indirect, from Z to Γ. Both edges of the gap belong to the majority spin. The least direct gap within one spin lies at Z.", "In our tests on oxides of tetravalent or pentavalent Cr, so narrow a gap in r²SCAN with a U was typically a quarter of HSE06's. So it may be several times too narrow, though the only one that we could set against measurement was too wide."]}, "run_times": {"relaxation_and_ground_state": ["The learned potential PET-OMat, first guess at the structure, which DFT may not use (18 atoms): 9 s on 4 vCPUs (Intel Xeon).", "r²SCAN+U single point, 20 runs: from 10 s (18 atoms, 64 k-points, light settings) to 42 s (18 atoms, 216 k-points, spin-polarised) on 4 vCPUs (AMD EPYC), summing to 7.5 min.", "r²SCAN+U single point, 8 runs (spin-polarised): from 13 s (36 atoms, 75 k-points, light settings) to 44 s (72 atoms, 32 k-points, light settings) on 16 vCPUs (AMD EPYC), summing to 3.2 min.", "r²SCAN+U search for the lowest filling of the orbitals, 2 runs (18 atoms, 18 k-points, spin-polarised, light settings): 14 s to 1.8 min each on 4 vCPUs (AMD EPYC).", "r²SCAN+U relaxation (18 atoms, 100 k-points, spin-polarised, 8 steps): 22 s on 16 vCPUs (AMD EPYC).", "r²SCAN+U single point with band energies, 3 runs (18 atoms, 288 k-points, spin-polarised): from 16 s (bands at 9 k-points) to 26 s (bands at 91 k-points) on 16 vCPUs (AMD EPYC), summing to 58 s.", "Together these used 1.9 vCPU-hours."]}}